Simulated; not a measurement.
{"formula": "HfFe4Al8", "space_group": "I4/mmm", "property": "phonon-limited electrical resistivity", "method": {"name": "Harmonic phonons and their coupling to each spin's electrons by linear response in PBEsol, without spin–orbit coupling, and then the Boltzmann equation with the spins held in the ground state's order, whose result our own script scales to the converged plasma energies", "program": "dft", "known_error": "It leaves out magnons and disorder of the spins, and in our tests it gave 0.24 to 0.79 times the measured resistivities of seven magnets that are ordered at 300 K, and Fe's current a polarisation of 21%, against 77% measured in a film (arXiv:2412.20531)."}, "notes": ["The mesh of phonons stands for a supercell 15 Å wide.", "The resistivity that is given without an axis is the inverse of the conductivity's mean over directions, any mean free path is a mean too, and each plasma energy a root mean square.", "The current is shared between the spins by Ziman's formula, as if only phonons scattered, and no collision flipped a spin.", "Magnons and disorder of the spins are left out. They add to the resistivity and mix the two spins' currents, the more so the nearer the ordering temperature is, which isn't calculated here.", "A magnet's phonons are interpolated plainly, with no correction from the mesh for the Fermi surface, which can put λ a fifth or more off.", "These numbers are for spins that are held in order, which can itself make directions differ. If the real crystal orders only below 300 K, or not at all, then at 300 K its current isn't polarised, and any disordered moments may scatter more than the phonons do.", "It's in PBEsol since the DFT code's linear response in r²SCAN doesn't take magnets.", "The remaining notes are on the crystal's structure and ground state.", "r²SCAN can give a metal moments that are too large, or that the real one lacks, and can choose the wrong order."], "caution": "Some of these results are doubtful; see the notes after them.", "values": {"resistivity_300K_microohm_cm": 20, "resistivity_by_axis_300K_microohm_cm": {"a": 17, "c": 29}, "current_weighted_mean_free_path_300K_nm": 12, "currents_spin_polarisation_towards_the_majority_percent": 46, "largest_size_of_that_polarisation_along_any_direction_percent": 52, "carriers_by_spin": {"majority": {"plasma_energy_eV": 2.6, "states_at_fermi_level_per_eV_per_atom": 0.17, "electron_phonon_coupling_lambda": 0.18, "transport_electron_phonon_coupling": 0.18}, "minority": {"plasma_energy_eV": 2.1, "states_at_fermi_level_per_eV_per_atom": 0.33, "electron_phonon_coupling_lambda": 0.38, "transport_electron_phonon_coupling": 0.32}}}, "structure": {"cell": {"a": 8.576, "c": 4.941}, "sites": [["Hf", "2a", 0, 0, 0], ["Fe", "8f", 0.25, 0.25, 0.25], ["Al", "8i", 0.3382, 0, 0], ["Al", "8j", 0.2847, 0.5, 0]], "relaxed_in": "r²SCAN", "starting_structure": "a calculated one from the Materials Project"}, "ground_state": {"method": "r²SCAN", "program": "dft", "energy_above_hull_meV_per_atom": 0, "magnetic_order": "ferromagnetic"}, "notes_on_the_results": {"notes": ["The values aren't for the structure given, but for the one to which it relaxes again in PBEsol, where its volume is 2.4% smaller. The moments within its atoms' spheres are 34% below the ground state's, and its net moment is 4.60 μB per formula unit, against the ground state's 6.21.", "Any mean free path isn't scaled to the converged plasma energies, and its convergence wasn't checked. With an eighth of the points on the mesh for the Fermi surface, the resistivity differs by up to 4%. For a spin that carries much of the current, the density of states on the mesh for the Fermi surface is 8% above the converged one, so λ is probably about as much too high. The phonons' own mesh wasn't refined. The phonons were calculated directly at none of the wavevectors that would double the primitive cell, so an instability there could be missed."]}, "run_times": {"this_property": ["PBEsol single point, 2 runs (13 atoms, spin-polarised): 9 s (48 k-points) and 22 s (500 k-points) on 4 vCPUs (AMD EPYC).", "PBEsol relaxation (13 atoms, 256 k-points, spin-polarised, 6 steps): 11 s on 16 vCPUs (AMD EPYC).", "PBEsol DFPT electron–phonon coupling with its ground state and Boltzmann resistivity (13 atoms, 6×6×6 k-mesh, 3×3×3 q-mesh, 18×18×18 fine k- and q-mesh, spin-polarised): 60 min on 60 vCPUs (Intel Xeon).", "Together these used 60 vCPU-hours."]}}